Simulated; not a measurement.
{"film": "amorphous In–Ga oxide (In:Ga = 1:1)", "defect": "one H in an oxygen vacancy", "series": "Single H atoms in oxygen vacancies in amorphous In–Ga oxide (In:Ga = 1:1), from site to site", "method": "Plane-wave PAW DFT in our DFT code, at the one k-point (¼, ¼, ¼) and at the film's own fixed lattice. r²SCAN found the structures, with the middle of a smooth cutoff at 330 eV in the searches and then at 540 eV. HSE06, DD-PBE0 and HISS are single points at those structures, at 510 eV. DD-PBE0 has 1/ε∞ = 0.275 of exact exchange, by the film's calculated ε∞, and HISS is a double range-separated hybrid. An even number of electrons was relaxed without spin, and then tested for a lower magnetic state in r²SCAN, but in the hybrids only at saddles with a narrow gap. \"HSE06, relaxed\" is no single point, but has each structure converged again in HSE06. At each charge DFT relaxed starting structures about the site, and for a full shell that stayed there a learned potential proposed more. The lowest form at the site was taken, which needn't be the lowest in the cell. Where hops were searched, it then settled, step by step, into any lower minimum that it reaches with its electrons kept, either over less than 0.2 eV or, if that minimum is no hop away, by a way no higher than its lowest hop. Values are for the settled form unless they say otherwise. Only forms with the H on metal were searched, and a hydroxyl beside trapped electrons may lie lower. Further electrons count as the defect's if a metal within 4.2 Å of the H has a good share of them, so their trap may be a new bond beside it. Some starts at −1 moved metals or an O by 1 to 3 Å to make room for one, and how fast such a form arises is unknown. The learned potential followed up only the first round of those starts, and only where that gave a new or lower form. A formation energy has the Fermi level at the conduction edge, counts O from ½O₂ and H from ½H₂ at rest, and has Kumagai and Oba's correction for a charge's images. A level (q/q′) is the Fermi level at which those charges tie. Levels are counted from the same method's conduction edge in the perfect cell, with its atoms at rest, so a negative one is in the gap and a positive one in the band. That edge is at Γ, from a 2×2×2 mesh. Electrons that spread over more than a quarter of the atoms are the band's, and give no value. Atoms' shares and charges, lengths and harmonic wavenumbers are r²SCAN's. A free energy adds the ideal gas and three modes for each atom that comes or goes, and no other change in the film's vibrations or edges. To see whether the glass itself had relaxed, each full shell's form was undone, with any missing O put back in the best of up to 25 holes. A form one hop away wasn't, and may include such a gain. It's the end of one of the lowest few hops, and others may end lower. In, Ga and Zn count as bonded to O within 2.65, 2.35 and 2.5 Å, and to H within 2.45, 2.2 and 2.25. A bond to O is broken or made if it passes that by 0.15 Å on both sides. Coordinates are in Å from the O, the vacant site, the H or the middle of two H.", "film's_making": "The film is modelled by 8 cubic, periodic and stoichiometric cells of 180 atoms, with no surface and no hydrogen of their own. A learned potential cooled each from a melt, at 10 K/ps from 1,900 to 700 K, at no pressure. r²SCAN relaxed the cells to zero pressure, though a cube keeps a shear stress of about 1 GPa, and aged them: it put a vacancy (neutral, and +2) or a proton at each O, or a hydride beside each metal atom, relaxed, undid that and relaxed again, and kept any form that was over 0.04 eV lower with no O–O or metal–metal bond. A wider search can still find lower ones. A sputtered or ALD film isn't made so, and its structure may differ.", "known_errors": "At 34 sites r²SCAN's search was repeated with twice the effort and another seed. Of their 60 forms, 49 kept their energy within 0.05 eV. Seven came out lower, by up to 0.4 eV (about 30% of r²SCAN's gap), and four higher, by up to 0.75. Forms in five compositions were relaxed again in cells eight times as large, in r²SCAN at the lower cutoff and with no new search. Some bare vacancies then gave their electrons to the band, and fell by 0.4 to 1.5 eV (30% of r²SCAN's gap or more), so the small cell can hold forms that a film wouldn't. They were all three neutral ones whose filled level lay within 0.3 eV of the conduction edge, three of 13 from there to 0.7, and seven of nine at +1 within 0.6, but none of 13 deeper forms. With electrons kept at the defect, 39 levels moved by 0.05 eV (root mean square; 4% of that gap), and 81 formation energies by 0.06, but 20 others, in which more than five atoms move over 0.5 Å, by 0.18 (15%). At the same structures, 16 r²SCAN levels differed in VASP by 0.04 eV, and 40 formation energies by 0.07 (root mean squares; 3 and 5% of the gap). From each method's conduction edge, 29 levels lay on average 0.57 eV higher in r²SCAN than in the RPA with G₀W₀'s edge, and 0.40 higher in HSE06 (19 and 14% of G₀W₀'s gap). DD-PBE0's and HISS's differed from the RPA's by 2 and 5% of it (root mean squares), though their gaps are 17% wider. Those tests were made before starts that rearrange the film were added at −1. With about twice the starts, that form's energy then stayed within 0.05 eV at 11 of 16 sites, fell at two, by up to 0.7 eV (about half of r²SCAN's gap), and rose at three, by up to 0.5. In cells eight times as large, 20 forms with two electrons trapped beside one H were relaxed again too. Five of the nine whose filled level lay over r²SCAN's conduction edge or within 0.3 eV of it gave them to the band, but none of 11 deeper ones. With their electrons kept, their levels moved by 0.05 eV (root mean square; 3% of r²SCAN's gap). ", "lab_check": "We found no measured thermodynamic level or formation energy of this defect in an amorphous film, so those and their trends with composition are unchecked. In crystalline ZnO, r²SCAN makes H on an O site a shallow donor, as is observed. Five of hydrogen's harmonic wavenumbers in crystalline ZnO and In₂O₃ were 5.3% from measured ones in r²SCAN (root mean square, with the stretches' anharmonicity taken out), which just misses our bar of 5%. This defect's two were 8% low and 5% high. HSE06's gap of amorphous InGaZnO₄ is 21% under measured ones, and DD-PBE0's and HISS's are 8 to 9% over.", "cell": {"atoms": "In36 Ga36 O108", "side_Å": 13.23, "film's_density_g/cm³": 6.02}, "site": "cell 6, site 79 (In3Ga), an O that was chosen at random, apart from its cell's others", "that_O_in_the_perfect_film": {"its_metals_(and_how_many_O_each_has)": "Ga at 2.02 Å (5 O), In at 2.09 Å (5 O), In at 2.17 Å (5 O), In at 2.33 Å (5 O)", "Bader_charge_e": -1.29, "electron's_potential_energy_over_the_mean_at_O_eV": -0.69, "atoms_within_3.5_Å_xyz": "O 0.00 0.00 0.00; Ga -0.08 -1.53 1.32; In 0.38 -1.21 -1.66; In 1.52 1.10 1.10; In -1.75 1.42 -0.61; O 0.88 -0.33 2.48; O -0.99 -2.46 -0.35; O -2.87 0.29 0.79; O -0.39 2.26 -1.97; O 2.45 1.70 -0.77; O 0.68 2.99 0.96; O -1.64 -1.57 2.28; O -0.90 -0.87 -3.19; O 1.15 -2.91 1.55"}, "cell's_gap_eV": {"r²SCAN": 1.8, "HSE06": 2.84, "DD-PBE0": 3.78, "HISS": 3.79, "HSE06, relaxed": 2.9}, "calculated_static_permittivity_in_the_correction": 12.9, "charges": [{"charge": "+1", "starting_structures": "25", "hydrogen_is": "H on metal", "hydrogen": [{"nearest_O_Å": 2.607, "its_metals": "In at 1.82 Å (4 O), In at 2.10 Å (4 O)", "Bader_charge_e": -0.45}], "from_the_chosen_site_Å": 0.42, "film's_change": {"furthest_move": "Ga by 0.42 Å", "bonds_made": "1 In–O"}, "atoms_within_3.5_Å_xyz": "H 0.00 0.00 0.00; In 0.21 -1.29 -1.27; In 1.34 0.89 1.34; In -2.13 1.36 -0.33; O 0.45 -0.52 2.51; O -0.65 2.06 -1.63; O 2.25 1.49 -0.49; Ga -0.29 -2.10 1.80; O -0.99 -2.60 0.07; O -2.79 0.11 1.20; O 0.48 2.77 1.26; O -1.10 -1.05 -2.81; O 1.71 -0.69 -2.79; O 1.67 -2.76 -1.10", "H's_wavenumbers_cm⁻¹": [1477, 716, 637], "formation_energy_eV": {"r²SCAN": 3.61, "HSE06": 3.64, "DD-PBE0": 4.07, "HISS": 4.31, "HSE06, relaxed": 3.68}, "of_which_the_images'_correction_in_r²SCAN_eV": 0.1, "a_lower_form_one_hop_away": {"hop": "H moves among the metals", "barrier_in_r²SCAN_eV": 1.31, "formation_energy_eV": {"r²SCAN": 3.01, "HSE06": 3.09, "DD-PBE0": 3.52, "HISS": 3.75, "HSE06, relaxed": 3.13}}, "to_add_for_a_free_energy_eV": {"for its O, against 0.2 bar of O₂": {"100 °C": -0.39}, "for its H, against 0.05 bar of H₂": {"100 °C": 0.29, "250 °C": 0.41}, "note": "Those two gases can't be in equilibrium together. In H₂, water sets a far lower potential for O, which wasn't calculated."}}, {"charge": "0", "starting_structures": "2, of which 1 gave electrons to the conduction band", "hydrogen_is": "H on metal", "hydrogen": [{"nearest_O_Å": 2.341, "its_metals": "In at 1.77 Å (4 O), In at 1.91 Å (5 O)", "Bader_charge_e": -0.43}], "trapped_electrons": {"of_the_highest_filled_level": "In with 3 O has 29% (and gains 0.47 e), In with 4 O has 13% (and gains 0.24 e)", "closest_of_those_metals": "In–In at 3.19 Å, against 3.77 in the perfect film"}, "from_the_chosen_site_Å": 0.88, "film's_change": {"furthest_move": "O by 1.93 Å", "move_over_0.5_Å": "2 O, 1 In and 1 Ga", "bonds_broken": "2 In–O", "bonds_made": "3 In–O"}, "trapped_electrons'_Kohn–Sham_level_eV": {"r²SCAN": -0.92, "HSE06": -1.54, "DD-PBE0": -2.41, "HISS": -2.19, "HSE06, relaxed": -1.44}, "formation_energy_eV": {"r²SCAN": 4.49, "HSE06": 4.42, "DD-PBE0": 4.47, "HISS": 4.84, "HSE06, relaxed": 4.42}}, {"charge": "−1", "starting_structures": "64, of which 27 gave electrons to the conduction band, 6 went to another place or bonding and 2 trapped their charge elsewhere in the film", "hydrogen_is": "H on metal", "hydrogen": [{"nearest_O_Å": 2.332, "its_metals": "In at 1.75 Å (4 O), In at 1.93 Å (5 O)", "Bader_charge_e": -0.43}], "trapped_electrons": {"of_the_highest_filled_level": "In with 3 O has 23% (and gains 0.67 e), In with 3 O has 17% (and gains 0.50 e)", "closest_of_those_metals": "In–In at 2.76 Å, against 3.77 in the perfect film"}, "from_the_chosen_site_Å": 0.88, "film's_change": {"furthest_move": "O by 1.99 Å", "move_over_0.5_Å": "2 O, 1 In and 1 Ga", "bonds_broken": "3 In–O", "bonds_made": "4 In–O"}, "atoms_within_3.5_Å_xyz": "H 0.00 0.00 0.00; In -1.29 1.18 -0.08; In 1.19 -1.22 -0.91; O 1.81 -0.97 1.11; O 0.01 2.31 -1.41; O -2.25 -0.02 1.54; O -0.19 -1.20 -2.46; O -0.26 -2.82 0.24; Ga 0.74 -2.32 1.78; In 1.75 0.69 2.41; O -2.88 0.75 -1.35; O 1.45 2.60 1.51; O 3.00 1.26 -0.74; In -2.26 -2.17 1.42", "H's_wavenumbers_cm⁻¹": [1883, 721, 467], "trapped_electrons'_Kohn–Sham_level_eV": {"r²SCAN": -0.84, "HSE06": -1.5, "DD-PBE0": -2.36, "HISS": -2.09, "HSE06, relaxed": -1.58}, "formation_energy_eV": {"r²SCAN": 3.99, "HSE06": 3.62, "DD-PBE0": 3.26, "HISS": 3.62, "HSE06, relaxed": 3.58}, "of_which_the_images'_correction_in_r²SCAN_eV": 0.09, "to_add_for_a_free_energy_eV": {"for its O, against 0.2 bar of O₂": {"100 °C": -0.39}, "for its H, against 0.05 bar of H₂": {"100 °C": 0.3}, "note": "Those two gases can't be in equilibrium together. In H₂, water sets a far lower potential for O, which wasn't calculated."}}], "level_(+1/−1)_from_the_conduction_edge_eV": {"r²SCAN": 0.19, "HSE06": -0.01, "DD-PBE0": -0.4, "HISS": -0.35, "HSE06, relaxed": -0.05}, "that_level_with_the_lower_forms_one_hop_away_eV": {"r²SCAN": 0.49, "HSE06": 0.27, "DD-PBE0": -0.13, "HISS": -0.06, "HSE06, relaxed": 0.23}, "stable_charge_at_the_conduction_edge,_before_any_hop": {"r²SCAN": "+1", "HSE06": "−1", "DD-PBE0": "−1", "HISS": "−1", "HSE06, relaxed": "−1"}, "those_methods_agree_on_it": false, "formation_energy_of_this_site's_vacancy_with_no_H,_before_any_settling_elsewhere,_by_charge_eV": {"+2": {"r²SCAN": 4.48, "HSE06": 4.67, "DD-PBE0": 5.53, "HISS": 5.81, "HSE06, relaxed": 4.76}, "0": {"r²SCAN": 3.41, "HSE06": 3.2, "DD-PBE0": 3.27, "HISS": 3.66, "HSE06, relaxed": 3.2}}, "energy_of_filling_it_from_H₂,_for_each_H,_with_electrons_at_the_conduction_edge_eV": {"from charge 0 to +1": {"r²SCAN": 0.2, "HSE06": 0.43, "DD-PBE0": 0.8, "HISS": 0.65, "HSE06, relaxed": 0.48}, "from charge +2 to +1": {"r²SCAN": -0.88, "HSE06": -1.04, "DD-PBE0": -1.46, "HISS": -1.51, "HSE06, relaxed": -1.08}}, "notes": ["In HSE06 and relaxed HSE06, the other charge is the stable one after that hop."], "note_on_the_runs": "A run of rough relaxations has up to four, with the time of all and the steps of the longest.", "run_times": ["rough r²SCAN relaxations of a search, in our DFT code, 13 runs (180 atoms): 53 to 518 s each on 8 vCPUs (AMD EPYC).", "relaxations with a learned potential, and not DFT, 2 runs (180 atoms): 5 to 6 s each on one shared H100.", "rough r²SCAN relaxations of a search, in our DFT code, 22 runs (180 atoms): 141 to 4,499 s each on 4 vCPUs (AMD EPYC, Intel Xeon).", "r²SCAN relaxation and single point, in our DFT code, 4 runs (180 atoms): 197 to 753 s each on 8 vCPUs (AMD EPYC, Intel Xeon).", "single points in HSE06, DD-PBE0, HISS, with the search for lower states, in our DFT code, 2 runs (180 atoms): 47 to 57 s each on one H200.", "HSE06 relaxation and single point, in our DFT code, 2 runs (180 atoms): 28 to 37 s each on one H200.", "r²SCAN force constants by finite differences, in our DFT code, 3 runs (180 atoms): 290 to 611 s each on 8 vCPUs (AMD EPYC, Intel Xeon).", "single points in HSE06, DD-PBE0, HISS, with the search for lower states, in our DFT code, 2 runs (180 atoms): 41 to 136 s each on one H100.", "HSE06 relaxation and single point, in our DFT code, 2 runs (180 atoms): 24 to 63 s each on one H100.", "the molecule O₂ in each method, in our DFT code (2 atoms): 256 s on 8 vCPUs (AMD EPYC).", "the molecule H₂ in each method, in our DFT code (2 atoms): 149 s on 8 vCPUs (AMD EPYC).", "single points in r²SCAN, HSE06, DD-PBE0, HISS, with the search for lower states, in our DFT code (180 atoms): 139 s on one H200.", "single points in HSE06, with the search for lower states, in our DFT code (180 atoms): 39 s on one H200."]}